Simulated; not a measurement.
{"formula": "Ba7AuBi2O2", "space_group": "I4/mmm", "property": "electric field gradients and quadrupole couplings", "method": {"name": "r²SCAN+rVV10", "program": "dft", "known_error": "These runs use the DFT code's usual PAW data, as the ground state did."}, "notes": ["Spin–orbit coupling is left out, which can move the gradients at and beside Au and Bi. In our tests it moved some heavy elements' by next to nothing, and Bi's in Bi₂Se₃ by over half.", "At Ba1, Ba2, Ba3, Au and O, a coarser mesh of k-points may change the gradient by up to a quarter, or by 0.04 × 10²¹ V/m² where it is small.", "The remaining notes are on the crystal's structure and ground state.", "r²SCAN+rVV10 can give a metal moments that are too large, or that the real one lacks, and can choose the wrong order."], "caution": "The crystal's structure or ground state is in some doubt; see the notes after the results.", "structure": {"cell": {"a": 5.321, "c": 28.943}, "sites": [["Ba", "2a", 0, 0, 0], ["Ba", "4e", 0, 0, 0.1984], ["Ba", "8g", 0, 0.5, 0.0918], ["Au", "2b", 0, 0, 0.5], ["Bi", "4e", 0, 0, 0.3214], ["O", "4e", 0, 0, 0.0944]], "relaxed_in": "r²SCAN+rVV10", "starting_structure": "a calculated one from the Alexandria database"}, "values": {"sites": {"Ba1": {"Vzz_1e21_V_per_m2": -14.6, "asymmetry": 0.32, "isotope": "137Ba", "quadrupole_coupling_size_MHz": 83.4, "highest_NQR_line_MHz": 42.4}, "Ba2": {"Vzz_1e21_V_per_m2": -3.43, "asymmetry": 0.04, "isotope": "137Ba", "quadrupole_coupling_size_MHz": 19.6, "highest_NQR_line_MHz": 9.8}, "Ba3": {"Vzz_1e21_V_per_m2": -16.7, "asymmetry": 0.01, "isotope": "137Ba", "quadrupole_coupling_size_MHz": 95.2, "highest_NQR_line_MHz": 47.6}, "Au": {"Vzz_1e21_V_per_m2": 2.31, "asymmetry": 0.59, "isotope": "197Au", "quadrupole_coupling_size_MHz": 30.6, "highest_NQR_line_MHz": 16.2}, "Bi": {"Vzz_1e21_V_per_m2": -11.3, "asymmetry": 0.09, "Vzz_axis": "along c (towards a neighbouring Ba)", "isotope": "209Bi", "quadrupole_coupling_size_MHz": 115, "highest_NQR_line_MHz": 19.2}, "O": {"Vzz_1e21_V_per_m2": 2.47, "asymmetry": 0.06, "isotope": "17O", "quadrupole_coupling_size_MHz": 1.53, "highest_NQR_line_MHz": 0.458}}}, "ground_state": {"method": "r²SCAN+rVV10", "program": "dft", "energy_above_hull_meV_per_atom": 48, "magnetic_order": "antiferromagnetic"}, "notes_on_the_results": {"notes": ["The gradients are for atoms at rest. Vzz is the tensor's principal value of largest size. A coupling is the size of eQVzz/h, for the isotope's tabulated quadrupole moment Q (Stone, IAEA, INDC(NDS)-0833, 2021, and for Bi arXiv:2503.19488). A site's number counts its element's sites in the structure's order.", "By Löwdin's projections in the DFT code, Bi's p orbital along the axis of Vzz holds 1.33 electrons, and the two across it 1.31 each on average. These counts move charge from anions to cations, so they compare only between sites with like neighbours, and to about 0.03 electron. In our tests an imbalance of under 0.2 electron followed the gradient poorly.", "The gradient at Au is less sure than the known error says. Those of linear gold(I) were 11 to 38% too small, and those of square-planar gold(III) up to 1.9 mm/s off, most of all where the measured one is near zero.", "The gradients are those of the magnetic state, whose order, uneven filling of the orbitals or slight distortion can give a site a gradient or an asymmetry that the structure's symmetry forbids. Where it makes a site's atoms differ, the largest is given. Vzz runs from −16.7 to −15.9 at Ba3. An NQR line leaves out the hyperfine field of that order, which would split it.", "The remaining notes are on the crystal's structure and ground state.", "The ground state's bands, in r²SCAN+rVV10, touch or overlap only slightly, and that functional can close a real gap.", "The ground state leaves out spin–orbit coupling, which would change its few states at the Fermi level."]}, "run_times": {"this_property": ["r²SCAN+rVV10 single point with electric field gradients (24 atoms, 240 k-points, spin-polarised): 5.1 min on 16 vCPUs (Intel Xeon).", "r²SCAN+rVV10 single point with electric field gradients on a coarser k-mesh as a check (24 atoms, 144 k-points, spin-polarised): 3.0 min on 16 vCPUs (Intel Xeon).", "r²SCAN+rVV10 single point (24 atoms, 144 k-points, spin-polarised): 3.0 min on 16 vCPUs (AMD EPYC).", "Together these used 2.9 vCPU-hours."]}}